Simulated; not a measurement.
{"formula": "V3Mn4Al", "space_group": "Pmmm", "property": "electric field gradients and quadrupole couplings", "method": {"name": "r²SCAN", "program": "dft", "known_error": "In our tests on 74 crystals, none a known magnet or with a U, 83 quadrupole couplings lay typically 10% from the measured ones, but small ones can be far off, and in four salts with nearly degenerate d orbitals Fe's Mössbauer splittings were mostly 1.6 to 3 times too large."}, "notes": ["The gradients are for atoms at rest. Vzz is the tensor's principal value of largest size. A coupling is the size of eQVzz/h, for the isotope's tabulated quadrupole moment Q (Stone, IAEA, INDC(NDS)-0833, 2021). A site's number counts its element's sites in the structure's order.", "The gradients are those of the magnetic state, whose order, uneven filling of the orbitals or slight distortion can give a site a gradient or an asymmetry that the structure's symmetry forbids. Where it makes a site's atoms differ, the largest is given. An NQR line leaves out the hyperfine field of that order, which would split it.", "The remaining notes are on the crystal's structure and ground state.", "r²SCAN can give a metal moments that are too large, or that the real one lacks, and can choose the wrong order.", "r²SCAN's large moments on V made several metals' volumes over 5% too large in our tests."], "values": {"sites": {"V1": {"Vzz_1e21_V_per_m2": 0.45, "asymmetry": 0.15, "isotope": "51V", "quadrupole_coupling_size_MHz": 0.561, "highest_NQR_line_MHz": 0.12}, "V2": {"Vzz_1e21_V_per_m2": 0.1, "asymmetry": 0.37, "isotope": "51V", "quadrupole_coupling_size_MHz": 0.121, "highest_NQR_line_MHz": 0.026}, "Mn1": {"Vzz_1e21_V_per_m2": 0.8, "asymmetry": 0.76, "isotope": "55Mn", "quadrupole_coupling_size_MHz": 6.35, "highest_NQR_line_MHz": 1.75}, "Mn2": {"Vzz_1e21_V_per_m2": 1.97, "asymmetry": 0.49, "isotope": "55Mn", "quadrupole_coupling_size_MHz": 15.7, "highest_NQR_line_MHz": 4.51}, "Mn3": {"Vzz_1e21_V_per_m2": -0.99, "asymmetry": 0.69, "isotope": "55Mn", "quadrupole_coupling_size_MHz": 7.89, "highest_NQR_line_MHz": 2.2}, "Al": {"Vzz_1e21_V_per_m2": 1.04, "asymmetry": 0.53, "Vzz_axis": "along a", "isotope": "27Al", "quadrupole_coupling_size_MHz": 3.69, "highest_NQR_line_MHz": 1.05}}}, "structure": {"cell": {"a": 3.02, "b": 4.239, "c": 8.474}, "sites": [["V", "1a", 0, 0, 0], ["V", "2r", 0, 0.5, 0.2563], ["Mn", "1f", 0.5, 0.5, 0], ["Mn", "1h", 0.5, 0.5, 0.5], ["Mn", "2s", 0.5, 0, 0.2456], ["Al", "1c", 0, 0, 0.5]], "relaxed_in": "r²SCAN", "starting_structure": "a calculated one from the Alexandria database"}, "ground_state": {"method": "r²SCAN", "program": "dft", "energy_above_hull_meV_per_atom": 8, "magnetic_order": "ferrimagnetic"}, "notes_on_the_results": {"notes": ["By Löwdin's projections, Al's p orbital along the axis of Vzz holds 0.84 electrons, and the two across it 1.02 each on average. These counts move charge from anions to cations, so they compare only between sites with like neighbours, and to about 0.03 electron. In our tests an imbalance of under 0.2 electron followed the gradient poorly.", "At V1, V2, Mn1, Mn2 and Mn3, a coarser mesh of k-points may change the gradient by up to a quarter, or by 0.04 × 10²¹ V/m² where it is small."]}, "run_times": {"this_property": ["r²SCAN single point with electric field gradients, 2 runs (8 atoms, spin-polarised): 38 s (1,650 k-points) and 78 s (3,528 k-points) on 16 vCPUs (AMD EPYC).", "r²SCAN single point (8 atoms, 800 k-points, spin-polarised): 31 s on 16 vCPUs (AMD EPYC).", "Together these used 39 vCPU-minutes."]}}